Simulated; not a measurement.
{"formula": "HgZnSe2", "space_group": "I-42d", "property": "refractive index and optical absorption", "method": {"name": "r²SCAN+rVV10 by independent particles, moved to HSE06's gap, without excitons, local fields, phonons or spin–orbit coupling", "program": "dft", "known_error": "In our tests on 54 crystals with direct gaps over 1.2 eV, it missed the refractive index measured below the gap by 3% on average, while Abbe numbers were about a quarter too high, and absorption near the edge was often only half the measured."}, "notes": ["The onsets share the error of HSE06's gap. In our tests on 150 semiconductors to which it gave 1 to 4 eV, HSE06 missed the measured gap by 0.3 eV on average, and was up to about 1 eV too narrow in ionic ones."], "caution": "Some of these results are doubtful; see the notes after them.", "structure": {"cell": {"a": 5.914, "c": 11.631}, "sites": [["Hg", "4a", 0, 0, 0], ["Zn", "4b", 0, 0, 0.5], ["Se", "8d", 0.2815, 0.25, 0.125]], "relaxed_in": "r²SCAN+rVV10", "starting_structure": "a calculated one from the Alexandria database"}, "values": {"refractive_index_at_long_wavelengths": 2.83, "electronic_permittivity": 8.03, "refractive_index_at_589_nm": 2.98, "refractive_index_at_589_nm_by_polarisation": {"across c": 3.01, "along c": 2.92}, "birefringence_at_long_wavelengths": 0.051, "birefringence_at_589_nm": 0.084, "abbe_number": null, "onset_of_direct_absorption_at_1_per_μm_eV": 1.06, "onset_above_band_gap_eV": 0.06, "onset_of_direct_absorption_at_10_per_μm_eV": 2.43, "direct_absorption_at_589_nm_per_μm": 7.8, "efficiency_of_an_ideal_solar_cell_0.5_μm_thick_by_direct_absorption_percent": 29.7}, "ground_state": {"method": "r²SCAN+rVV10", "program": "dft", "energy_above_hull_meV_per_atom": 17, "magnetic_order": "none"}, "notes_on_the_results": {"notes": ["Every transition is moved up by 0.56 eV, which makes the least direct gap 1.00 eV, as in HSE06. That is also its band gap.", "The transition across r²SCAN+rVV10's least direct gap, at Γ, is allowed: its Kane energy 2|p|²/m is 3.21 eV, as a mean over polarisations (0.00 across c and 9.6 along c). Another strong transition lies only 0.05 eV higher, and isn't counted.", "The polarisations' onsets lie close together: their spread, from where one reaches 1 per μm to where all do, is 0.05 eV.", "Up to 8 eV, the mean ε₂, smoothed, has peaks of 10 at 3.4 eV, 6.6 at 5.4 eV and 11 at 6.3 eV.", "Light of 589 nm lies above the direct gap, so the index there is the real part of a complex one, which we haven't tested and which can change fast with the wavelength. The mean index rises by 0.0969 from 656 to 486 nm, for an Abbe number of 20.4, which doesn't count, since the crystal absorbs at or near those wavelengths.", "Sunlight (AM1.5G) offers 48.1 mA/cm² above the band gap of 1.00 eV, of which a film 500 nm thick on a mirror, with no reflection at its front, absorbs 45.3. With only the radiative loss of a perfect absorber with that gap, a film's efficiency would be 29.7%. That is as uncertain as the absorption near the edge.", "The shift exceeds the gap that it corrects, so the strength of the absorption near the edge is uncertain.", "Spin–orbit coupling, which is left out, narrows the least direct gap by 0.11 eV, and may move the onsets by as much.", "The remaining notes are on the crystal's structure and ground state.", "Learned potentials relaxed some other structures of this formula and put them higher, and DFT didn't calculate them, so one may still be lower.", "In r²SCAN+rVV10, a gap as narrow as this crystal's is often half the real one, or less."]}, "run_times": {"this_property": ["HSE06 single point (8 atoms, 75 k-points): 18 s on 16 vCPUs (AMD EPYC).", "r²SCAN+rVV10 single point with independent-particle optics, 2 runs (8 atoms, 147 k-points): 37 s (1 k-point for the optics, 11 empty bands) and 4.5 min (38 empty bands) on 4 vCPUs (AMD EPYC).", "Together these used 25 vCPU-minutes."]}}